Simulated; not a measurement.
{"property": "charge levels of a point defect", "host": "hafnon, HfSiO₄", "formula": "HfSiO4", "space_group": "I4_1/amd", "defect": "N on a site of O", "symbol": "N_O", "method": "The defects' values and the gaps are calculated by DFT, and not measured. The main ones are the hybrid HSE06's, with PBE0's and r²SCAN's beside them where those were obtained. The program is the DFT code, a plane-wave PAW code, at 420 eV, with one mean-value k-point in each supercell. In every functional the cell is held at r²SCAN's lattice, and the host's sites and the distances between them are r²SCAN's. At each charge r²SCAN relaxed many starts in the small cell (sites, bonds made or broken, spins and random moves), and the best of those in the main cell. HSE06 then relaxed the best few at the charges that might be stable, with further starts where a carrier might settle on one atom. PBE0, whose gap is wider, relaxed HSE06's lowest states again. Charged cells have Kumagai and Oba's correction (Phys. Rev. B 89, 195205), by our own code, with the static permittivity. Band edges are the perfect crystal's in the same functional, a hybrid's from a coarse mesh plus r²SCAN's change to a fine one, and they aren't shifted to the measured gap. As a check of the size, r²SCAN's lowest structures were relaxed again in the large cell. There is no spin–orbit coupling, dispersion term or vibrational energy. Each run's spin is collinear and fixed. Open shells with no net spin were tried only on dangling bonds in a covalent crystal, or where some moments had turned over by themselves. Holes on separate anions were mostly tried only with parallel spins, so their net spin is undecided.", "known_error": "Against 60 measured levels of pairs, most of them in Si and none a deep one in an oxide, this method's HSE06 missed by 0.09 eV on average and by at most 0.42, so close levels or spins may be in the wrong order, and 14 of the 60 came out metastable or at or beyond a band's edge. Against 18 measured binding energies HSE06 missed by 0.21 eV on average and by at most 0.74, nearly always binding too strongly. Other functionals' values weren't checked against measurements. Levels in wide-gap oxides and nitrides are probably less sure, since they move with the share of exact exchange. The large cell moved about 95% of r²SCAN's levels and bindings by 0.09 eV or less, though it tends to move a layered host's further. Searching 61 defects again, with three times the random moves, found a lower state in HSE06 for 5 of them, by 0.2 to 0.5 eV, and at 7 of 183 stable charges.", "definitions": "Each charge has the lowest sites, shape and spin that were found for it, so a level may join states on unlike sites. Levels are thermodynamic. Stable charges, structures and unlabelled values are HSE06's. A level at or just beyond an edge is of a localised state, and may lie inside the real gap, above all where HSE06's is too narrow. Another functional's values are for the same charges, from its own valence band, and may lie outside its own gap. They're left out where no such state was obtained in it, or its lowest isn't counted. A state isn't counted if a carrier has over 30% of its weight spread on the far half of the atoms, so shallow, hydrogen-like levels are missing, and such a donor or acceptor shows as charged across the gap. Nor is one in which the host breaks down at an extreme charge, by joining its anions with more holes than the parts bring or by further atoms leaving their sites, though most that have a milder charge's shape do count, as do most pairs with v_O at +2. Such states weren't searched in full. A state's energy is its cell's less the perfect cell's, with its electrons exchanged at the valence band's top and no reservoir for its atoms. Its nearest atoms are in Å from its middle. An atom's moment is the spin in its share of the cell, which can be a neighbour's dangling bond's. A small v is a vacancy.", "notes_with_values_in_HSE06_unless_they_name_another_method": ["Some of these results are doubtful; see the notes after them."], "band_gap_eV": {"HSE06": 7.24, "PBE0": 8.02, "r2SCAN": 6.0}, "stable_charges_in_HSE06": [5, 2, 1, 0, -1], "charge_transition_levels": [{"transition": "(+5/+2)", "above_valence_band_eV": {"HSE06": 0.94, "PBE0": 1.32}, "below_conduction_band_in_HSE06_eV": 6.3}, {"transition": "(+2/+1)", "above_valence_band_eV": {"HSE06": 1.12, "PBE0": 1.51, "r2SCAN": 0.16, "r2SCAN_in_the_large_cell": 0.14}, "below_conduction_band_in_HSE06_eV": 6.12}, {"transition": "(+1/0)", "above_valence_band_eV": {"HSE06": 1.39, "PBE0": 1.77, "r2SCAN": 0.56, "r2SCAN_in_the_large_cell": 0.55}, "below_conduction_band_in_HSE06_eV": 5.85}, {"transition": "(0/-1)", "above_valence_band_eV": {"HSE06": 2.6, "PBE0": 3.0, "r2SCAN": 1.8, "r2SCAN_in_the_large_cell": 1.8}, "below_conduction_band_in_HSE06_eV": 4.64}], "levels_of_metastable_charges_between": [{"transition": "(+5/+4)", "above_valence_band_eV": {"HSE06": 0.95, "PBE0": 1.32}, "below_conduction_band_in_HSE06_eV": 6.29}, {"transition": "(+4/+3)", "above_valence_band_eV": {"HSE06": 1.27, "PBE0": 1.65, "r2SCAN": 0.28, "r2SCAN_in_the_large_cell": 0.29}, "below_conduction_band_in_HSE06_eV": 5.97}, {"transition": "(+3/+2)", "above_valence_band_eV": {"HSE06": 0.61, "PBE0": 1.0, "r2SCAN": -0.26, "r2SCAN_in_the_large_cell": -0.26}, "below_conduction_band_in_HSE06_eV": 6.63}], "states": [{"method": "HSE06", "charge": 5, "stable_for_fermi_levels_eV": [0.0, 0.94], "net_spin_μB": 0, "structure": "One N lies between the sites, with 2 O at 1.20 to 1.31 Å. A 3-fold site of O is empty, 1.83 Å from the N. Of the host's other atoms, these have drawn together: Si–O from 3.30 to 1.68 Å and Si–O from 3.30 to 1.74 Å. Of the host's other atoms, these have drawn apart: Si–O from 1.62 to 2.61 Å, O–Hf from 2.26 to 3.29 Å and O–Hf from 2.26 to 3.15 Å.", "energy_eV": {"HSE06": 180.89}, "of_which_Kumagai_Oba_correction_eV": 3.127, "nearest_atoms": ["N 0.91 0.08 0.12", "O 0.92 0.89 1.00", "O 2.09 -0.05 -0.44", "O -0.90 -0.90 2.02", "Hf -0.90 -2.35 0.26", "O 1.19 -2.24 0.70", "O -0.96 2.35 -0.19", "Hf -1.12 1.26 1.91", "Si -0.97 1.87 -1.72", "O 0.31 1.03 -2.26", "Si 3.22 1.33 -0.16", "O -2.17 0.97 -2.26", "O -2.07 -2.11 -1.58", "O 0.32 -2.14 -1.58", "O -3.01 1.10 1.34", "O 2.26 2.40 -0.81", "O 4.12 0.95 -1.52", "O -0.95 2.95 -3.07"]}, {"method": "HSE06", "charge": 4, "stable_for_fermi_levels_eV": null, "net_spin_μB": 1, "structure": "One N lies between the sites, with 2 O at 1.35 to 1.38 Å. A 3-fold site of O is empty, 1.59 Å from the N. Of the host's other atoms, these have drawn together: Si–O from 3.30 to 1.68 Å. Of the host's other atoms, these have drawn apart: O–Hf from 2.26 to 3.29 Å. Its largest moments, in μB, are 0.71 on N and 0.13 on O.", "energy_eV": {"HSE06": 181.836}, "of_which_Kumagai_Oba_correction_eV": 2.121}, {"method": "HSE06", "charge": 3, "stable_for_fermi_levels_eV": null, "net_spin_μB": 2, "structure": "One N lies 0.81 Å from a 3-fold site of O, with 1 O at 1.28 Å and 2 Hf at 2.52 to 2.89 Å. Of the host's other atoms, these have drawn together: Si–O from 3.30 to 1.68 Å. Of the host's other atoms, these have drawn apart: O–Hf from 2.26 to 3.33 Å. Its largest moments, in μB, are 1.48 on N and 0.31 on O.", "energy_eV": {"HSE06": 183.107}, "of_which_Kumagai_Oba_correction_eV": 1.213}, {"method": "HSE06", "charge": 2, "stable_for_fermi_levels_eV": [0.94, 1.12], "net_spin_μB": 1, "structure": "One N lies 0.91 Å from a 3-fold site of O, with 1 O at 1.40 Å, 1 Si at 1.83 Å and 1 Hf at 2.19 Å. Its largest moments, in μB, are 0.79 on N.", "energy_eV": {"HSE06": 183.718}, "of_which_Kumagai_Oba_correction_eV": 0.541, "nearest_atoms": ["N 0.00 0.00 0.00", "O -0.94 0.61 -0.83", "Si 1.70 -0.33 -0.60", "Hf -1.77 -0.51 1.19", "O -1.63 -1.68 -0.82", "Si -1.48 -0.61 -2.00", "O 1.86 0.84 -1.66", "O -1.63 1.63 1.41", "O 2.62 -0.39 0.69", "O 1.68 -1.61 -1.55", "O 0.50 2.85 -0.03", "O -0.36 -0.43 2.90"], "next_state_found": {"method": "HSE06", "higher_by_eV": {"HSE06": 0.18}, "net_spin_μB": 1, "structure": "One N lies 0.65 Å from a 3-fold site of O, with 1 O at 1.39 Å, 1 Si at 1.82 Å and 2 Hf at 2.38 to 2.54 Å. Its largest moments, in μB, are 0.73 on N and 0.11 on O."}}, {"method": "HSE06", "charge": 1, "stable_for_fermi_levels_eV": [1.12, 1.39], "net_spin_μB": 0, "structure": "One N lies 0.51 Å from a 3-fold site of O, with 1 O at 1.51 Å, 1 Si at 1.75 Å and 2 Hf at 2.27 to 2.28 Å.", "energy_eV": {"HSE06": 184.835}, "of_which_Kumagai_Oba_correction_eV": 0.124, "nearest_atoms": ["N 0.00 0.00 0.00", "O 1.13 -0.61 0.78", "Si -0.40 -1.22 -1.20", "Hf -0.63 -1.13 1.86", "Hf -0.44 2.21 0.35", "O -0.56 -2.40 -0.11", "O -0.53 0.98 2.25", "O 0.76 -1.23 -2.32", "O 1.62 2.22 0.74", "O 0.76 2.25 -1.60", "Si 2.69 -0.98 0.18", "O -1.66 -1.02 -2.19"], "next_state_found": {"method": "HSE06", "higher_by_eV": {"HSE06": 0.09}, "net_spin_μB": 2, "structure": "One N lies 0.30 Å from a 3-fold site of O, with 1 Si at 1.76 Å and 2 Hf at 2.21 to 2.71 Å. Its largest moments, in μB, are 1.65 on N."}}, {"method": "HSE06", "charge": 0, "stable_for_fermi_levels_eV": [1.39, 2.6], "net_spin_μB": 1, "structure": "One N lies on a 3-fold site of O, with 1 Si at 1.71 Å and 2 Hf at 2.17 to 2.27 Å. Its largest moments, in μB, are 0.86 on N.", "energy_eV": {"HSE06": 186.225}, "of_which_Kumagai_Oba_correction_eV": 0, "nearest_atoms": ["N 0.00 0.00 0.00", "Si 0.00 -1.30 1.11", "Hf 0.00 2.12 -0.44", "Hf 0.00 -1.22 -1.92", "O 0.00 -2.49 0.02", "O 0.00 0.87 -2.35", "O -1.22 -1.27 2.18", "O 1.22 -1.27 2.18", "O 2.07 -1.21 -1.48", "O -2.07 -1.21 -1.48", "O -1.22 2.10 1.49", "O 1.22 2.10 1.49"]}, {"method": "HSE06", "charge": -1, "stable_for_fermi_levels_eV": [2.6, 7.24], "net_spin_μB": 0, "structure": "One N lies on a 3-fold site of O, with 1 Si at 1.64 Å and 2 Hf at 2.02 to 2.13 Å.", "energy_eV": {"HSE06": 188.825}, "of_which_Kumagai_Oba_correction_eV": 0.137, "nearest_atoms": ["N 0.00 0.00 0.00", "Si -1.21 0.00 -1.12", "Hf 1.99 0.00 0.38", "Hf -1.17 0.00 1.78", "O -2.49 0.00 -0.09", "O 0.87 0.00 2.35", "O -1.26 1.21 -2.23", "O -1.26 -1.21 -2.23", "O -1.26 -2.11 1.47", "O -1.26 2.11 1.47", "O 2.10 -1.23 -1.56", "O 2.10 1.23 -1.56"]}], "search": {"charges_tried": [-5, -4, -3, -2, -1, 0, 1, 2, 3, 4, 5, 6, 7], "r2SCAN_relaxations_in_the_small_cell": 876, "r2SCAN_relaxations_in_the_main_cell": 76, "HSE06_relaxations": 44}, "host_crystal": {"lattice": "relaxed in r²SCAN", "primitive_cell_Å": ["3.2908 3.2908 2.9857", "-3.2908 -3.2908 2.9857", "3.2908 -3.2908 -2.9857"], "atoms_Å": ["Hf 0.0000 -1.6454 0.7464", "Hf 3.2908 -1.6454 2.2393", "Si 3.2908 -1.6454 -0.7464", "Si 0.0000 -1.6454 3.7321", "O 3.2908 -2.8605 -1.8219", "O 0.0000 -0.4302 4.8076", "O 1.2151 -1.6454 2.6566", "O 2.0756 -1.6454 0.3291", "O 0.0000 -3.7210 1.1637", "O 3.2908 0.4302 1.8219", "O -1.2151 -1.6454 2.6566", "O 4.5059 -1.6454 0.3291"], "static_permittivity_in_r2SCAN_xx_yy_zz": [11.6, 11.6, 11.6], "supercells": {"small": {"atoms": 96, "nearest_image_Å": 11.1}, "main": {"atoms": 180, "nearest_image_Å": 13.7, "matrix": [[3, 1, 1], [-1, 0, 2], [-2, -3, -2]], "k_point": [0.23, -0.23, 0.25]}, "large": {"atoms": 360, "nearest_image_Å": 15.9}}}, "notes_on_the_results": {"notes_with_values_in_HSE06_unless_they_name_another_method": ["N_O(+5) has a charge correction of 3.1 eV, so its energy is less sure.", "N_O(+5) fits a point charge poorly, so its correction may be off by 0.2 eV, by a rough estimate.", "N_O(+1) has another spin within 0.1 eV, so its spin is undecided.", "As the cell gives it, N_O would also take the charge -3 within 0.3 eV of the conduction band. That isn't counted, as those electrons may be the host's own, and so may those of any level as near to that band.", "N_O(+3) has a state in which atoms of the host have joined or left their sites, which isn't counted, whether the host or a guest holds the further holes. It would lie under the less positive charges for a Fermi level below 1.42 eV.", "N_O(+4) has a state in which atoms of the host have joined or left their sites, which isn't counted, whether the host or a guest holds the further holes. It would lie under the less positive charges for a Fermi level below 1.50 eV.", "N_O(+5) has a state in which atoms of the host have joined or left their sites, which isn't counted, whether the host or a guest holds the further holes. It would lie under the less positive charges for a Fermi level below 1.27 eV. The state that is given lies 1.14 eV above it."]}, "run_times": ["search of many r²SCAN relaxations, four at a time, in the small cell, 13 runs (96 atoms): 1,084 to 5,982 s each on 16 vCPUs (AMD EPYC).", "r²SCAN relaxation, in the main cell, 77 runs: 76 to 690 s each on 8 vCPUs (AMD EPYC).", "HSE06 band edges, in the primitive cell (12 atoms): 20 s on 32 vCPUs (AMD EPYC).", "r²SCAN band edges, in the primitive cell, 2 runs (12 atoms): 6 to 15 s each on 32 vCPUs (AMD EPYC).", "HSE06 relaxation, in the main cell, 45 runs: 7 to 36 s each on one H100.", "r²SCAN relaxation, in the large cell, 11 runs: 5 to 15 s each on one H100.", "PBE0 relaxation, in the main cell, 11 runs: 6 to 11 s each on one H100.", "PBE0 band edges, in the primitive cell (12 atoms): 15 s on 32 vCPUs (AMD EPYC)."]}